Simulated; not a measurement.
{"formula": "LaP7", "space_group": "P2_1/c", "property": "large polarons", "method": {"name": "r²SCAN, by Fröhlich's model and Feynman's solution of it, from the band masses, the Born charges and the vibrations at Γ", "program": "dft", "known_error": "In our tests on six simple semiconductors and halides, the electrons' coupling lay within 20% of the value that follows from measurements in five (listed by Devreese, arXiv:cond-mat/0004497) and was half of it in CuCl (whose measured phonon we took from memory), and holes, edges of d or f bands and compounds of Pb, Bi or Po weren't tested."}, "notes": ["Masses are in electron masses, at the polar phonons' energy from each band edge, and α is the Fröhlich coupling. The model leaves out short-range forces, which can trap a carrier whatever its α.", "Here k is in the reciprocal vectors of the cell that is given."], "caution": "Some of these results are doubtful; see the notes after them.", "values": {"electron_frohlich_coupling": 0.503, "electron_polaron_binding_meV": 11, "electron_polaron_mass_m_e": 1.0, "hole_frohlich_coupling": null, "hole_polaron_binding_meV": null, "hole_polaron_mass_m_e": null, "mean_longitudinal_polar_phonon_meV": 22}, "structure": {"cell": {"a": 7.047, "b": 11.763, "c": 10.342, "beta": 129.55}, "sites": [["La", "4e", 0.1136, 0.1511, 0.2159], ["P", "4e", 0.1629, 0.0113, 0.5089], ["P", "4e", 0.2682, 0.6002, 0.6802], ["P", "4e", 0.2874, 0.7195, 0.2493], ["P", "4e", 0.2966, 0.6613, 0.0493], ["P", "4e", 0.3146, 0.0353, 0.9094], ["P", "4e", 0.3163, 0.189, 0.0286], ["P", "4e", 0.3621, 0.1136, 0.7375]], "relaxed_in": "r²SCAN", "starting_structure": "a calculated one from the Materials Project"}, "ground_state": {"method": "r²SCAN", "program": "dft", "energy_above_hull_meV_per_atom": 0, "magnetic_order": "none"}, "notes_on_the_results": {"notes": ["ε∞ is 12.45 and ε₀ is 15.4, and 1/ε∞ − 1/ε₀, as a mean over directions, is 0.0155. The longitudinal polar modes that screen most lie between 16 and 35 meV.", "Electrons, at the zone-boundary point k = (0.5, 0, 0): the conductivity mass is 0.90, and α uses ⟨√m⟩² = 1.8. Summed over the polar modes, α is 0.50, and with a mean phonon of 22 meV the length √(ħ/2mω) is 9.8 Å. The polaron is bound by 11.2 meV, and its mass is 1.0. With the band's anisotropy, the coupling adds to the polaron's mass, to first order, as α = 0.83 would in a round band. By direction and band, the masses run from about 0.35 to 6.4 or more, so one mass stands for them only roughly.", "Holes, at a point near k = (0.23, 0.4, 0.17): the conductivity mass is 1.1, and α uses ⟨√m⟩² = 1.2. Summed over the polar modes, α is 0.42, and with a mean phonon of 22 meV the length √(ħ/2mω) is 12.0 Å. The polaron is bound by 9.4 meV, and its mass is 1.2. With the band's anisotropy, the coupling adds to the polaron's mass, to first order, as α = 0.50 would in a round band. By direction and band, the masses run from about 0.77 to 6.3 or more, so one mass stands for them only roughly. None of these numbers for the holes counts as a value, since in r²SCAN another valley at a point near k = (0, 0.11, 0), or a flat stretch of the band, lies within 0.05 eV of their edge, and the model leaves that out.", "Each band within 0.12 eV of an edge is calculated out to 0.4 Å⁻¹ from it, and interpolated smoothly between the calculated directions. The conductivity mass is from the carriers' mean squared speed in those bands, by Boltzmann's weights. Their kT is set to two fifths of the phonons' energy, so that a parabolic band's current would be carried at that energy.", "For the coupling and the range of masses, a band is taken as a parabola in each direction, which understates α and the polaron's mass where it flattens further out. Where it doesn't reach the phonons' energy, the parabola is fitted where it comes nearest to that, and is rough. In the coupling, a split-off band counts by its Boltzmann factor at 300 K, or is left out if it's over 0.04 eV away and flat in some direction. A polaron's mass is the conductivity mass times the factor that Feynman's whole solution gives for the ellipsoid that best fits its band.", "With so narrow a calculated gap, ε∞ and a light band's mass can be far off, and the polarons' values with them.", "The remaining notes are on the crystal's structure and ground state.", "At its size, the gap in r²SCAN is typically 20 to 40% too narrow, by our tests, and can be under half the real one."]}, "run_times": {"this_property": ["r²SCAN DFPT Γ-point phonons, permittivity and Born charges with their ground state (32 atoms, 36 k-points, further k-points of its own for the field's response): 3.2 min on 16 vCPUs (AMD EPYC).", "r²SCAN single point with band energies, 4 runs (32 atoms, 18 k-points): from 11 s (bands at 10 k-points) to 75 s (bands at 393 k-points) on 16 vCPUs (AMD EPYC), summing to 2.3 min.", "r²SCAN single point with band energies (32 atoms, 18 k-points, bands at 1 k-point): 20 s on 4 vCPUs (AMD EPYC).", "Together these used 89 vCPU-minutes."]}}